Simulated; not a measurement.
{"material": "amorphous Hf₄₆Al₄₄La₅Si₅ oxide", "nominal_atomic_percent": {"Al": 15.97, "Hf": 16.7, "La": 1.81, "O": 63.7, "Si": 1.81}, "how_its_cells_were_made": "The learned potential PET-MAD-S 1.6 cooled 6 melts of about 101 atoms (starting temperature 4100 to 4400 K) at 90 to 97 K/ps, with its pressure corrected to DFT's, to 45% of their starting temperature, and then to 300 K in a few ps. VASP, in r²SCAN+rVV10 without spin, then relaxed each glass's atoms and volume at 0 K. Springs kept the hot anions from pairing. So fast a quench leaves more disorder than a real glass has, and the composition may really crystallise or unmix.", "cell": "Number 6 of 6. One cell's values scatter about the glass's.", "atoms_in_the_cell": {"Al": 16, "Hf": 17, "La": 2, "O": 65, "Si": 2}, "structure": {"method": "A learned potential's quench, last relaxed in r²SCAN+rVV10 by our DFT code.", "cubic_cell_side_angstrom": 10.72, "positions_angstrom": {"Al": [[0.31, 7.78, 9.11], [0.61, 9.38, 0.62], [4.32, 5.7, 3.1], [1.74, 8.91, 7.09], [9.57, 3.23, 8.15], [5.08, 10.5, 3.6], [8.64, 2.87, 2.28], [0.38, 3.22, 3.1], [6.62, 5.14, 1.05], [1.22, 5.99, 2.8], [8.34, 5.87, 9.31], [2.83, 3.96, 4.92], [2.4, 1.42, 1.12], [10.24, 8.76, 3.54], [5.17, 1.08, 0.74], [9.09, 5.64, 3.73]], "Hf": [[7.49, 5.29, 6.15], [6.63, 9.06, 9.98], [1.62, 1.87, 7.42], [2.6, 8.44, 3.83], [9.09, 1.12, 5.24], [6.72, 7.53, 3.81], [7.1, 1.48, 8.63], [8.83, 7.46, 1.16], [3.33, 4.13, 0.34], [6.76, 9.33, 6.71], [10.47, 1.92, 10.65], [7.97, 10.62, 2.42], [6.15, 3.01, 3.95], [10.71, 5.19, 0.2], [9.84, 10.4, 7.91], [4.23, 0.65, 6.34], [1.54, 0.82, 4.37]], "La": [[4.27, 7.04, 6.92], [0.65, 5.81, 6.6]], "O": [[5.22, 1.37, 4.61], [9.39, 3.9, 3.54], [8.7, 5.4, 0.31], [4.78, 8.64, 0.0], [8.8, 7.57, 3.47], [8.89, 1.32, 1.34], [0.35, 3.46, 7.09], [0.72, 7.39, 3.84], [10.39, 3.34, 1.43], [6.13, 0.46, 10.16], [2.37, 10.53, 6.96], [6.6, 9.58, 4.03], [8.73, 1.87, 7.16], [10.64, 9.44, 9.66], [6.11, 0.59, 7.1], [2.84, 5.15, 6.18], [6.54, 5.3, 9.95], [4.01, 4.82, 9.33], [8.58, 10.14, 6.26], [4.81, 5.18, 1.47], [4.24, 2.51, 1.02], [10.6, 3.75, 9.57], [3.38, 10.51, 4.31], [5.99, 8.31, 8.25], [8.72, 2.22, 9.57], [4.34, 9.04, 2.59], [1.94, 2.04, 2.74], [1.04, 9.74, 3.72], [5.92, 3.02, 8.87], [10.2, 5.92, 2.23], [2.54, 2.27, 5.47], [3.64, 0.13, 0.82], [10.55, 1.8, 3.96], [10.71, 8.69, 7.26], [4.91, 6.86, 4.29], [10.01, 9.08, 1.77], [7.84, 1.76, 3.66], [1.92, 2.66, 10.66], [3.55, 1.87, 7.8], [2.86, 6.6, 2.94], [5.95, 0.6, 2.21], [0.16, 7.3, 0.16], [4.31, 4.11, 3.94], [4.83, 9.37, 6.13], [7.95, 10.15, 8.7], [7.52, 9.15, 1.15], [0.92, 0.42, 0.78], [10.17, 6.25, 8.78], [8.39, 4.65, 7.95], [9.23, 10.23, 3.91], [2.2, 8.74, 1.19], [0.29, 1.16, 8.76], [7.27, 5.47, 4.08], [8.06, 7.56, 9.91], [2.42, 8.01, 5.75], [1.99, 7.66, 8.35], [1.38, 4.49, 3.89], [6.85, 3.46, 5.66], [0.22, 0.7, 6.14], [1.8, 5.15, 1.17], [9.39, 5.72, 5.5], [7.05, 3.63, 1.96], [6.99, 6.69, 1.84], [7.0, 7.39, 5.9], [5.82, 5.34, 7.45]], "Si": [[5.55, 4.56, 8.86], [3.74, 9.2, 1.07]]}}, "density": {"method": "The volume that VASP's r²SCAN+rVV10 gave after the learned potential's quench.", "known_error": "It was 4% from the measured density (root mean square) in 45 oxide glasses and dense films.", "g_per_cm3": 6.52}, "thermal_conductivity": {"method": "Calculated by the harmonic theory of Allen and Feldman, in r²SCAN+rVV10 without spin, by our plane-wave PAW DFT code. That relaxed the cell's atoms again at its volume, to 0.003 eV/Å, and found its force constants by perturbation theory, at 500 eV and Γ. They were interpolated to 4×4×4 wavevectors, with the long-ranged forces of the Born charges. A mode's diffusivity sums its couplings to the others by the heat flux, and we gave that sum's delta function a Gaussian's standard deviation of 1.3 meV, which is four spacings of the lower half of the modes. The modes have Bose–Einstein statistics, and the structure is frozen at every temperature. Anharmonicity, the long free paths of sound waves, any electrons' heat and a film's interfaces are left out.", "known_error": "It usually reads low, and it failed its check on films. For about 55 bulk oxide glasses at room temperature, it gave a median 0.8 of the measured value, and 0.65 to 1.1 for eight in ten. About a quarter of those were measured as diffusivities, which we multiplied by our own heat capacities. For 19 oxide and nitride films the median was 0.8 too, but that range was 0.5 to 1.6, and it predicted the changes between one laboratory's films no better than assuming none. In–Zn and In–Ga–Zn oxides read 0.45 to 0.75, and no oxide of Hf or Zr could be checked. Other temperatures are nearly unchecked, and the cold values can be much lower still, as Si₃N₄'s was at 100 K.", "cautions": ["Some of these results are doubtful; see the notes after them."], "at_300_k_w_per_m_k": 0.808, "along_x_y_and_z_at_300_k_w_per_m_k": [0.857, 0.801, 0.766], "by_temperature_w_per_m_k": {"100 K": 0.368, "150 K": 0.522, "200 K": 0.645, "250 K": 0.738, "300 K": 0.808, "400 K": 0.898, "500 K": 0.95, "600 K": 0.981}, "notes_on_the_results": {"cautions": ["In this cell, some interpolated modes away from Γ are imaginary, and are left out."]}}, "dielectric_response": {"method": "Perturbation theory in r²SCAN+rVV10 by our DFT code, on a shifted 2×2×2 mesh, with the ions' part from the harmonic modes at Γ. One soft mode can dominate that part in a cell.", "known_error": "These weren't themselves checked against measurements. In 356 oxide cells both constants were a median 2% above those of a method in VASP, whose static constant erred by about 25% against measured oxides. That one was 1.6 to 1.8 times too high for five of nine films with much La or Zr, and only 0.4 to 0.6 of the four highest measured constants, those of Nb₂O₅, SrTa₂O₆, LaLuO₃ and a bismuth borate.", "electronic_dielectric_constant": 3.59, "static_dielectric_constant": 14.7, "mean_born_charges_e": {"Al": 2.91, "Hf": 4.71, "La": 4.22, "O": -2.19, "Si": 3.56}}, "run_times": ["r²SCAN+rVV10 relaxation, perturbation theory with a field and Allen–Feldman sums in our DFT code (102 atoms): 617 s on 16 vCPUs (AMD EPYC)."]}